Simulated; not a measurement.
{"formula": "Zr2Ni3Al9", "space_group": "C2/c", "property": "plasma frequency and Fermi velocity", "method": {"name": "r²SCAN", "program": "The DFT code and BoltzTraP2 26.3.1", "known_error": "In our tests on 28 metals, its plasma frequencies missed the measured ones by 13% in the median and were mostly too high, most of all in the magnets Fe and FeSn, at 1.7 and 2.6 times the measured."}, "notes": ["BoltzTraP2 interpolated the bands from 2938 irreducible k-points. The sums over the Fermi surface are at 300 K, without spin–orbit coupling. The plasma frequency is Drude's, unscreened. All electrons are taken to have one mean free path λ, which isn't calculated. Correlations that make electrons heavier are left out."], "structure": {"cell": {"a": 12.756, "b": 7.269, "c": 9.972, "beta": 115.69}, "sites": [["Zr", "8f", 0.1729, 0.0837, 0.2484], ["Ni", "4c", 0.25, 0.25, 0], ["Ni", "8f", 0.085, 0.2438, 0.5016], ["Al", "4e", 0, 0.354, 0.25], ["Al", "8f", 0.0593, 0.0753, 0.9254], ["Al", "8f", 0.1017, 0.4125, 0.0511], ["Al", "8f", 0.1086, 0.3098, 0.7486], ["Al", "8f", 0.2286, 0.414, 0.4329]], "relaxed_in": "r²SCAN", "starting_structure": "a calculated one from the Alexandria database"}, "values": {"plasma_frequency_eV": 2.17, "rms_fermi_velocity_1e5_m_per_s": 2.68, "resistivity_times_mean_free_path_1e-16_ohm_m2": 30.6, "lowest_plasma_frequency_eV": 1.66, "highest_plasma_frequency_eV": 2.72, "resistivity_times_mean_free_path_along_best_axis_1e-16_ohm_m2": 20.1, "resistivity_times_mean_free_path_along_worst_axis_1e-16_ohm_m2": 49.7}, "ground_state": {"method": "r²SCAN", "program": "dft", "energy_above_hull_meV_per_atom": 52, "magnetic_order": "none"}, "notes_on_the_results": {"notes": ["The plasma frequency is 2.72 eV at 12° from c, 1.99 at 12° from the normal to the bc plane and 1.66 along b, with a root mean square of 2.17. On their own k-mesh, these sums have 0.37 states per eV and atom at the Fermi level.", "The resistivity times λ is 20.1 × 10⁻¹⁶ Ω m² at 11° from c, 35.7 at 11° from the normal to the bc plane and 49.7 along b, with a harmonic mean of 30.6."]}, "run_times": {"this_property": ["r²SCAN single point with band energies, 13 runs (28 atoms, 108 k-points): from 21 s (bands at 58 k-points) to 91 s (bands at 734 k-points) on 16 vCPUs (AMD EPYC), summing to 13 min.", "BoltzTraP2, band interpolation and Boltzmann transport, 5 runs (28 atoms, 9 bands): from 3 s (413 irreducible k-points) to 36 s (2,938 irreducible k-points) on 4 vCPUs, summing to 52 s.", "Together these used 3.5 vCPU-hours."]}}